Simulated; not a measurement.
{"material": "amorphous In₅₆Hf₁₈Al₁₅Sn₁₁ oxide", "family": "amorphous oxide semiconductors", "design": {"base": "In", "second": "Hf", "second_percent": 18, "third": "Al", "third_percent": 15, "fourth": "Sn", "fourth_percent": 11}, "nominal_atomic_percent": {"Al": 5.67, "Hf": 6.81, "In": 21.17, "O": 62.19, "Sn": 4.16}, "method": "One cell of this glass, which learned potentials quenched from the melt and DFT then relaxed. One cell's values scatter about the glass's. Springs kept the hot anions from pairing. So fast a quench leaves more disorder than a real glass has, and the composition may really crystallise or unmix. VASP then calculated the cells in r²SCAN+rVV10 at one k-point, without spin. A cell counts as relaxed if no force is over 0.15 eV/Å. A learned potential proposes how the ions follow a strain or a field, and directions in which it slides are pinned. That can leave one cell's modulus a fifth too high. The moduli are Voigt's averages, an upper bound. Neighbours are counted within 1.32 times the cation's usual distance to its three nearest anions, and their means are over the cations. The mean bond length averages each kind of bond's median. The formation energy is from the elements' crystals and molecules, whose runs had their own cutoff and k-meshes, with no correction. The electrons' responses are plain r²SCAN's. The spectrum is of independent electrons on a finer mesh, with the empty bands raised by HSE06's shift. Tauc's line is fitted where α is 30,000 to 200,000 per cm, and no gap is given where it ends well below the cells' lowest transitions. The index is at 633 nm, from ε∞ in a finite field, with that spectrum's dispersion.", "check_against_measurements": {"summary": "Against measurements on dense films and bulk glasses of oxides and oxynitrides, this method's mean error, and its root-mean-square error in a change, were: density 1% low and 5% (45 cases); Young's modulus 18% low and 21% (29 cases); index 1% high and 3% (34 cases); dielectric constant κ 3% low and 37% (76 cases); Tauc gap 13% low and 23% (31 cases, and 1 with no value). Over amorphous materials of all sorts, they were 1% high and 2% for 50 bond lengths, and 1% high and 13% for 53 coordination numbers. No formation energy or thermal conductivity was compared.", "properties": {"density": {"bar": "met", "least_change_taken_as_resolved": "12%"}, "Young's modulus": {"bar": "missed, with an error in a change of 21% (23% among films), against a bar of 11% and 64% for predicting no change", "least_change_taken_as_resolved": "26%"}, "refractive index": {"bar": "missed, with an error in a change of 4.1% among films, against a bar of 3.5% and 19% for predicting no change", "least_change_taken_as_resolved": "7%"}, "dielectric constant κ": {"bar": "missed, with an error in a change of 37% (45% among films), against a bar of 15% and 90% for predicting no change", "least_change_taken_as_resolved": "57%"}, "mean bond length": {"bar": "missed, with an error in a change of 2.7% among films, against a bar of 2% and 22% for predicting no change", "least_change_taken_as_resolved": "4%"}, "mean coordination number": {"bar": "missed, with an error in a change of 13% (15% among films), against a bar of 10% and 69% for predicting no change", "least_change_taken_as_resolved": "17%"}}}, "atoms_in_the_cell": {"Al": 6, "Hf": 7, "In": 22, "O": 64, "Sn": 4}, "density_g_per_cm3": 7.108, "youngs_modulus_gpa": 128.617, "mean_coordination": 5.821, "mean_bond_length_angstrom": 2.106, "formation_energy_ev_per_atom": -2.396, "bulk_modulus_gpa": 131.407, "shear_modulus_gpa": 48.104, "failures": [], "structure_from_the_learned_potential": {"cubic_cell_side_angstrom": 10.847, "positions_angstrom": {"Al": [[7.26, 9.67, 4.948], [6.767, 6.957, 6.592], [9.048, 0.446, 7.386], [3.366, 7.754, 3.826], [1.211, 0.871, 8.953], [10.312, 9.383, 4.966]], "Hf": [[8.599, 7.156, 3.856], [6.097, 7.874, 1.592], [10.575, 4.273, 2.938], [4.565, 4.072, 0.338], [4.739, 10.777, 2.877], [7.562, 5.141, 0.612], [8.469, 9.961, 2.101]], "In": [[6.222, 1.583, 5.839], [10.675, 3.764, 10.676], [2.702, 3.139, 3.755], [0.409, 8.8, 7.814], [7.83, 2.42, 2.591], [9.649, 5.606, 8.165], [0.046, 1.135, 3.585], [6.03, 9.636, 7.803], [1.074, 6.141, 5.525], [3.452, 7.964, 6.99], [0.82, 2.951, 6.899], [5.496, 5.121, 3.371], [7.173, 3.147, 8.842], [9.527, 0.686, 10.542], [8.523, 8.55, 9.895], [6.113, 0.763, 0.163], [2.385, 6.105, 1.347], [5.311, 6.734, 9.503], [8.533, 3.944, 5.631], [2.302, 5.381, 8.644], [2.751, 0.104, 5.396], [0.725, 8.87, 1.913]], "O": [[1.131, 9.986, 9.33], [1.372, 1.82, 5.188], [1.798, 7.885, 0.296], [2.48, 4.388, 6.752], [9.34, 5.342, 4.053], [8.862, 10.179, 4.22], [5.692, 0.262, 9.076], [10.44, 4.591, 6.408], [1.88, 7.394, 2.928], [9.896, 7.538, 8.744], [0.681, 10.056, 3.858], [8.847, 4.508, 9.814], [9.684, 2.743, 4.024], [4.442, 3.745, 4.616], [3.625, 9.463, 4.016], [4.6, 9.325, 1.194], [4.353, 1.377, 1.38], [0.524, 4.392, 8.848], [9.401, 0.959, 1.973], [9.048, 3.887, 1.512], [7.26, 6.144, 2.629], [9.863, 9.633, 0.562], [2.094, 9.483, 6.641], [5.455, 6.182, 0.695], [1.308, 4.685, 4.063], [7.774, 7.985, 5.511], [3.428, 5.666, 10.31], [7.88, 5.483, 7.034], [10.447, 7.628, 5.124], [8.73, 10.441, 8.932], [4.492, 0.515, 6.716], [8.11, 2.234, 7.127], [10.146, 10.084, 6.551], [5.419, 8.312, 6.371], [0.525, 1.71, 10.494], [5.348, 3.065, 7.294], [4.74, 7.102, 2.979], [7.049, 8.775, 3.167], [7.046, 3.01, 4.481], [3.646, 4.546, 2.177], [7.169, 9.538, 0.509], [6.887, 7.723, 8.419], [2.723, 3.283, 10.793], [9.626, 8.209, 2.573], [0.532, 5.116, 1.241], [2.296, 1.869, 7.958], [4.306, 6.041, 7.808], [1.194, 2.458, 2.331], [4.08, 8.531, 9.108], [3.104, 6.764, 5.273], [6.27, 3.794, 1.651], [10.566, 1.391, 7.994], [1.496, 6.97, 7.525], [7.806, 7.082, 0.334], [3.056, 0.567, 9.915], [7.848, 1.926, 10.481], [3.523, 1.208, 3.79], [5.197, 2.551, 9.915], [6.773, 0.62, 2.162], [6.001, 10.839, 4.475], [6.279, 4.777, 9.824], [7.467, 10.623, 6.541], [5.926, 5.769, 5.466], [2.007, 10.484, 1.292]], "Sn": [[4.45, 4.7, 6.326], [2.382, 1.563, 0.835], [4.216, 1.563, 8.443], [2.912, 9.43, 10.536]]}}, "structure_relaxed_by_dft": {"cubic_cell_side_angstrom": 10.829, "positions_angstrom": {"Al": [[7.223, 9.656, 4.929], [6.761, 6.936, 6.592], [9.012, 0.456, 7.36], [3.377, 7.732, 3.839], [1.217, 0.854, 8.962], [10.295, 9.385, 4.959]], "Hf": [[8.594, 7.152, 3.865], [6.091, 7.833, 1.607], [10.575, 4.251, 2.929], [4.56, 4.04, 0.343], [4.724, 10.756, 2.846], [7.566, 5.12, 0.607], [8.444, 9.957, 2.081]], "In": [[6.168, 1.629, 5.782], [10.693, 3.754, 10.668], [2.698, 3.135, 3.758], [0.412, 8.788, 7.778], [7.804, 2.416, 2.577], [9.641, 5.594, 8.154], [0.025, 1.134, 3.578], [6.165, 9.608, 7.837], [1.087, 6.141, 5.522], [3.48, 7.982, 6.996], [0.809, 2.953, 6.907], [5.517, 5.057, 3.39], [7.169, 3.182, 8.774], [9.498, 0.689, 10.463], [8.533, 8.508, 9.904], [6.101, 0.77, 0.126], [2.412, 6.09, 1.38], [5.308, 6.722, 9.502], [8.525, 3.945, 5.604], [2.301, 5.385, 8.651], [2.728, 0.11, 5.37], [0.723, 8.845, 1.919]], "O": [[1.121, 9.949, 9.32], [1.344, 1.82, 5.186], [1.816, 7.86, 0.316], [2.477, 4.38, 6.761], [9.353, 5.345, 4.044], [8.839, 10.153, 4.196], [5.625, 0.24, 9.045], [10.424, 4.592, 6.394], [1.874, 7.38, 2.964], [9.892, 7.529, 8.723], [0.683, 10.042, 3.85], [8.844, 4.514, 9.811], [9.638, 2.736, 4.028], [4.44, 3.687, 4.649], [3.641, 9.441, 4.018], [4.58, 9.295, 1.197], [4.352, 1.387, 1.358], [0.531, 4.377, 8.835], [9.372, 0.961, 1.953], [9.047, 3.876, 1.513], [7.253, 6.124, 2.641], [9.835, 9.633, 0.538], [2.095, 9.469, 6.626], [5.471, 6.138, 0.708], [1.319, 4.686, 4.064], [7.763, 7.977, 5.518], [3.442, 5.648, 10.313], [7.858, 5.451, 7.035], [10.428, 7.628, 5.124], [8.617, 10.392, 8.884], [4.454, 0.585, 6.652], [8.104, 2.235, 7.079], [10.128, 10.096, 6.535], [5.447, 8.33, 6.393], [0.529, 1.691, 10.496], [5.352, 3.094, 7.29], [4.726, 7.055, 2.969], [7.025, 8.764, 3.172], [7.01, 3.07, 4.438], [3.652, 4.499, 2.193], [7.134, 9.498, 0.495], [6.912, 7.669, 8.424], [2.688, 3.291, 10.778], [9.605, 8.197, 2.548], [0.538, 5.13, 1.25], [2.266, 1.858, 7.942], [4.312, 6.049, 7.805], [1.155, 2.471, 2.324], [4.084, 8.51, 9.114], [3.135, 6.74, 5.288], [6.27, 3.77, 1.636], [10.513, 1.372, 8.044], [1.504, 6.962, 7.52], [7.813, 7.066, 0.373], [3.028, 0.57, 9.891], [7.827, 1.93, 10.404], [3.471, 1.196, 3.731], [5.165, 2.55, 9.877], [6.755, 0.615, 2.126], [5.985, 0.018, 4.44], [6.272, 4.762, 9.81], [7.45, 10.635, 6.492], [5.914, 5.766, 5.46], [2.014, 10.459, 1.311]], "Sn": [[4.429, 4.713, 6.321], [2.366, 1.563, 0.848], [4.195, 1.565, 8.4], [2.917, 9.413, 10.527]]}}, "run_times": ["melt and quench on the learned potential PET-MAD-S 1.6 (with VASP's single points, to correct its pressure), 6 runs (98 to 103 atoms): 2,595 to 11,255 s each on 16 vCPUs (AMD EPYC, Intel Xeon).", "r²SCAN+rVV10 relaxation in VASP, 6 runs (98 to 103 atoms): 611 to 6,305 s each on 16 vCPUs (AMD EPYC, Intel Xeon).", "r²SCAN response to a field in VASP, 4 runs (98 to 103 atoms): 1,454 to 2,231 s each on 16 vCPUs (AMD EPYC).", "r²SCAN+rVV10 force constants in VASP, 4 runs (98 to 103 atoms): 737 to 1,253 s each on 16 vCPUs (AMD EPYC).", "r²SCAN+rVV10 elastic constants in VASP, 6 runs (98 to 103 atoms): 1,120 to 1,884 s each on 16 vCPUs (AMD EPYC, Intel Xeon).", "HSE06 levels in VASP, 4 runs (98 to 103 atoms): 311 to 402 s each on 16 vCPUs (AMD EPYC).", "r²SCAN optical spectrum in VASP, 4 runs (98 to 103 atoms): 1,322 to 2,873 s each on 16 vCPUs (AMD EPYC, Intel Xeon)."]}